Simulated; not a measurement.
{"formula": "NiPt6Al2", "space_group": "Fmmm", "property": "electric field gradients and quadrupole couplings", "method": {"name": "r²SCAN", "program": "our DFT code", "known_error": "In our tests on 74 crystals, none a known magnet or with a U, 83 quadrupole couplings lay typically 10% from the measured ones, but small ones can be far off, and in four salts with nearly degenerate d orbitals Fe's Mössbauer splittings were mostly 1.6 to 3 times too large."}, "notes": ["The gradients are for atoms at rest. Vzz is the tensor's principal value of largest size. A coupling is the size of eQVzz/h, for the isotope's tabulated quadrupole moment Q (Stone, IAEA, INDC(NDS)-0833, 2021). A site's number counts its element's sites in the structure's order. The gradients are calculated with harder PAW data than usual, which can change the gradients at elements other than Pt by about a tenth.", "Spin–orbit coupling is left out, which can move the gradients at and beside Pt. In our tests it moved some heavy elements' by next to nothing, and Bi's in Bi₂Se₃ by over half.", "The gradient at Ni is less sure than the known error says. In our repeats of gradients over 0.3 × 10²¹ V/m² that passed our other checks, our DFT code's and VASP's sizes differed by over a quarter at 17 of 48 sites of Ni and 12 of 44 of Ir, against 4% of all others.", "The gradients are those of the magnetic state, whose order, uneven filling of the orbitals or slight distortion can give a site a gradient or an asymmetry that the structure's symmetry forbids. Where it makes a site's atoms differ, the largest is given. An NQR line leaves out the hyperfine field of that order, which would split it.", "The remaining notes are on the crystal's structure and ground state.", "r²SCAN can give a metal moments that are too large, or that the real one lacks, and can choose the wrong order."], "caution": "Some of these results are doubtful; see the notes after them.", "values": {"sites": {"Ni": {"Vzz_1e21_V_per_m2": -3.31, "asymmetry": 0.39, "isotope": "61Ni", "quadrupole_coupling_size_MHz": 13.0, "highest_NQR_line_MHz": 6.65}, "Al": {"Vzz_1e21_V_per_m2": -1.04, "asymmetry": 0.41, "isotope": "27Al", "quadrupole_coupling_size_MHz": 3.68, "highest_NQR_line_MHz": 1.07}}}, "structure": {"cell": {"a": 3.918, "b": 11.129, "c": 11.764}, "sites": [["Ni", "4a", 0, 0, 0], ["Pt", "8h", 0, 0.3413, 0], ["Pt", "16m", 0, 0.1526, 0.1682], ["Al", "8i", 0, 0, 0.3423]], "relaxed_in": "r²SCAN", "starting_structure": "a calculated one from the Alexandria database"}, "ground_state": {"method": "r²SCAN", "program": "our DFT code", "energy_above_hull_meV_per_atom": 5, "magnetic_order": "antiferromagnetic"}, "notes_on_the_results": {"notes": ["At Pt1, a coarser mesh of k-points changes the gradient by 5%.", "By Löwdin's projections, Pt1's d orbitals hold 9.03 electrons, and dxy + dx²−y² − (dxz + dyz)/2 − dz² is +0.02, with z along the axis of Vzz; Pt2's d orbitals hold 9.04 electrons, and dxy + dx²−y² − (dxz + dyz)/2 − dz² is −0.05, with z along the axis of Vzz. These counts move charge from anions to cations, so they compare only between sites with like neighbours, and to about 0.03 electron. A positive imbalance makes Vzz more positive, but uneven p orbitals, which aren't counted, often outweigh it.", "The gradient at Pt1 and Pt2 is what is left of large parts that cancel. In our repeats of gradients over 0.3 × 10²¹ V/m² that passed our other checks, our DFT code's and VASP's sizes differed by over a quarter at 3 of 36 sites of Pd and 12 of 55 of Pt.", "At Ni and Al, a coarser mesh of k-points may change the gradient by up to a quarter, or by 0.04 × 10²¹ V/m² where it is small."]}, "run_times": {"this_property": ["Our DFT code, r²SCAN single point with electric field gradients, 2 runs (18 atoms, spin-polarised, 800 eV cutoff): 93 s (324 k-points) and 3.3 min (768 k-points) on 16 vCPUs (AMD EPYC).", "Our DFT code, r²SCAN single point (18 atoms, 324 k-points, spin-polarised): 54 s on 16 vCPUs (AMD EPYC).", "Together these used 91 vCPU-minutes."]}}